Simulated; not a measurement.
{"formula": "La8Ge3AsTe4", "space_group": "R-3m", "property": "relaxed structure and formation energy", "method": {"name": "r²SCAN+rVV10", "program": "dft"}, "notes": ["A learned potential took the relaxation's first steps, and DFT finished it. No distortion of lower symmetry was looked for, except any that an order of spins or orbitals brings, so the crystal may be unstable against one.", "The values with spin–orbit coupling rest on a further run, with no atom moved. All the others leave it out.", "The hull is built from a list of measured and predicted phases of these elements, in the same method. Most of those were relaxed by a learned potential and then loosely by DFT, which in a few left the potential's cell as it was.", "The states at the Fermi level are averaged over about 0.1 eV.", "A label such as La1 counts that element's sites, in the structure's order.", "Our list of phases has no other structure of this formula, so none was compared."], "structure": {"cell": {"a": 8.944, "c": 22.363}, "sites": [["La", "6c", 0, 0, 0.2418], ["La", "18h", 0.1656, 0.8344, 0.092], ["Ge", "9d", 0.5, 0, 0.5], ["As", "3b", 0, 0, 0.5], ["Te", "3a", 0, 0, 0], ["Te", "9e", 0.5, 0, 0]], "relaxed_in": "r²SCAN+rVV10", "before_relaxation": {"source": "a calculated one from the Alexandria database", "space_group": "R-3m", "cell": {"a": 8.969, "c": 22.407}, "sites": [["La", "6c", 0, 0, 0.242], ["La", "18h", 0.1658, 0.8342, 0.0918], ["Ge", "9d", 0.5, 0, 0.5], ["As", "3b", 0, 0, 0.5], ["Te", "3a", 0, 0, 0], ["Te", "9e", 0.5, 0, 0]]}}, "values": {"formation_energy_eV_per_atom": -1.612, "energy_above_hull_meV_per_atom": 0, "cohesive_energy_eV_per_atom": 5.31, "band_gap_eV": 0.0, "states_at_fermi_level_per_eV_per_atom": 0.2, "unenhanced_sommerfeld_coefficient_mJ_per_K2_per_mol_of_atoms": 0.47, "density_g_per_cm3": 6.16, "volume_Å3_per_atom": 32.28, "magnetic_order": "none", "formation_energy_with_spin_orbit_eV_per_atom": -1.611, "band_gap_with_spin_orbit_eV": 0.0, "states_at_fermi_level_with_spin_orbit_per_eV_per_atom": 0.2, "dimensions_of_bonding": 3, "is_polar": false, "nearest_neighbours_Å": {"La–Ge": 3.07, "La–As": 3.09, "La–Te": 3.29}, "neighbours": {"La1": "3 Ge at 3.08 Å and 3 Te at 3.29 Å", "La2": "2 Ge at 3.07 Å, 1 As at 3.09 Å and 3 Te (1 at 3.29 and 2 at 3.31 Å)", "Ge": "6 La (4 at 3.07 and 2 at 3.08 Å) [octahedron, angles 87 to 93°]", "As": "6 La at 3.09 Å [AsLa₆ octahedron, angles 86 to 94°]", "Te1": "6 La at 3.29 Å [TeLa₆ octahedron, angles 85 to 95°]", "Te2": "6 La (2 at 3.29 and 4 at 3.31 Å) [TeLa₆ octahedron, angles 85 to 95°]"}, "lowest_mixture_of_other_formulas": [{"formula": "La6Ge2AsTe3", "space_group": "C2/m", "share_of_atoms": 0.75, "formation_energy_eV_per_atom": -1.646, "structure_is_from": "Alexandria"}, {"formula": "La2GeTe", "space_group": "R-3m", "share_of_atoms": 0.25, "formation_energy_eV_per_atom": -1.494, "structure_is_from": "Alexandria"}], "energy_above_that_mixture_meV_per_atom": -4}, "notes_on_the_results": {"notes": ["Through its 3 Te, La1 shares edges with 3 La, and corners with 9 La (La–Te–La 85 to 180°). Through its 1 As and 3 Te, La2 shares edges with 5 La, and corners with 10 La (La–As/Te–La 85 to 180°). That count leaves out Ge.", "The formation energy is relative to double hcp La, diamond Ge, grey As and trigonal Te.", "The relaxed crystal is itself among the listed phases, one from Alexandria.", "No lower state came from starting with parallel spins."], "on_the_method": {"known_error": "On compounds with a large volume per atom in our tests, it missed measured formation enthalpies by 0.06 eV per atom and volumes by 1.7% on average. Its competing phases and elements may have used any of our builds. Put on one zero, their energies agreed within 0.13 meV per atom in nine of ten, but about one magnetic run in fifty ended in another state."}}, "run_times": {"relaxation_and_ground_state": ["The learned potential PET-MAD, first guess at the structure, which DFT may not use (16 atoms): 10 s on 4 vCPUs (AMD EPYC).", "r²SCAN+rVV10 single point, 2 runs (16 atoms): 21 s (16 k-points, spin-polarised) and 21 s (4×4×4 k-mesh, light settings) on 4 vCPUs (AMD EPYC).", "r²SCAN+rVV10 single point, 3 runs (16 atoms): from 10 s (4×4×4 k-mesh, spin-polarised, light settings) to 26 s (432 k-points) on 16 vCPUs (AMD EPYC), summing to 48 s.", "r²SCAN+rVV10 relaxation (16 atoms, 108 k-points, 5 steps): 19 s on 16 vCPUs (AMD EPYC).", "r²SCAN+rVV10 single point with band energies (16 atoms, 108 k-points, bands at 60 k-points): 25 s on 16 vCPUs (AMD EPYC).", "r²SCAN+rVV10 single point with density of states (16 atoms, 50 k-points, 400-point k-mesh for the density of states): 19 s on 16 vCPUs (AMD EPYC).", "r²SCAN+rVV10+SOC single point with density of states (16 atoms, 50 k-points, 400-point k-mesh for the density of states): 59 s on 16 vCPUs (AMD EPYC).", "Together these used 49 vCPU-minutes."]}}